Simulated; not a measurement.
{"formula": "Cs2AgFeBr6", "space_group": "Fm-3m", "property": "magnetic ground state among collinear orders", "method": {"name": "r²SCAN+U+rVV10 (U = 2.5 eV on Fe)", "program": "dft", "known_error": "On oxides and halides with a U in our tests, it told rightly whether a magnet has a net moment or is an antiferromagnet in 158 of 184, missed measured ordered moments by 0.3 μB on average, and gave an order to 10 of 11 that really have none. Its competing phases and elements may have used any of our builds. Put on one zero, their energies agreed within 0.13 meV per atom in nine of ten, but about one magnetic run in fifty ended in another state."}, "notes": ["The moments are spins alone, and a site's is that within a sphere whose radius is about 0.4 of its atom's shortest bond.", "In our tests on five chlorides and bromides, the gap in r²SCAN with a U was up to 1.5 eV too narrow."], "caution": "Some of these results are doubtful; see the notes after them.", "structure": {"cell": {"a": 10.721}, "sites": [["Cs", "8c", 0.25, 0.25, 0.25], ["Ag", "4a", 0, 0, 0], ["Fe", "4b", 0.5, 0.5, 0.5], ["Br", "24e", 0.2604, 0, 0]], "relaxed_in": "r²SCAN+U+rVV10 (U = 2.5 eV on Fe)", "starting_structure": "a calculated one from the Alexandria database"}, "values": {"magnetic_order": "antiferromagnetic", "kind_of_order_is_decided_in_this_method": true, "net_moment_μB_per_formula_unit": 0.0, "site_moments_μB": {"Fe": [3.94, -3.94], "Br": [0.08, -0.08]}, "list_of_orders": [{"order": "the ground state's order (spins opposed in 2/3 of the Fe–Fe pairs at 7.59 Å)", "energy_meV_per_magnetic_atom": -76}, {"order": "spins opposed in half of the Fe–Fe pairs at 7.59 Å", "energy_meV_per_magnetic_atom": -61}, {"order": "parallel spins", "energy_meV_per_magnetic_atom": 0}, {"order": "no moments", "energy_meV_per_magnetic_atom": 2880}]}, "ground_state": {"method": "r²SCAN+U+rVV10", "program": "dft", "energy_above_hull_meV_per_atom": 7}, "notes_on_the_results": {"notes": ["By their coarse meshes of k-points, the list's energies can be several meV off.", "Spins are opposed in 2/3 of the Fe–Fe pairs at 7.58 Å and in none at 10.72 Å. The spins form alternating (100) layers, 5.4 Å apart. With its spins parallel, the net moment is 5.00 μB per formula unit, which counts the spin outside the spheres too.", "This is the lowest state found from four collinear starts. The list's distances and energies, per Fe, are from rougher runs with fewer k-points, on the structure relaxed from parallel spins. With the two compared states relaxed and with the full k-points, this state lies 79 meV per Fe below parallel spins. In the list, the state at +2880 is a metal.", "In its magnetic order, a distortion strains the crystal by up to 0.7% and shifts atoms by up to 0.02 Å, which is averaged out in the structure that is given."]}}